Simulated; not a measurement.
{"formula": "Ba4AgTi3O12", "space_group": "Im-3m", "property": "optical response and colour of a metal", "method": {"name": "r²SCAN", "program": "dft", "known_error": "In our tests on 21 metals, its reflectance near 633 nm missed the measured one by 4 percentage points in the median, but by 19 to 28 in copper, TiN and AuAl₂, and in an earlier test by 38 in VN."}, "notes": ["The spectrum is that of independent particles, without local fields or spin–orbit coupling. The free electrons' damping isn't calculated, but taken as 0.1 eV. The transitions between bands are smeared by 0.1 eV, and their lifetimes, which would smooth peaks and dips, are left out.", "A reflectance is a flat surface's at normal incidence, and the colour is that of its mirror reflection in daylight. They and ε are means over polarisations. The film is free-standing and has that mean ε, and the sunlight is AM1.5G. The sphere is far smaller than the wavelength, and a value for a range is a mean over photon energy. The dip is the lowest clear local minimum from 390 to 750 nm, and its place is only rough.", "Correlation, which makes the electrons of a narrow d band heavier, is left out, so the real plasma energies are probably lower.", "The lowest plasmon is taken as the first energy at which ε₁ rises through zero with an ε₂ under 2, or under 5 if that zero is sharp. The strongest peak of energy loss can lie far higher."], "caution": "The crystal's structure or ground state is in some doubt; see the notes after the results.", "structure": {"cell": {"a": 8.056}, "sites": [["Ag", "2a", 0, 0, 0], ["Ba", "8c", 0.25, 0.25, 0.25], ["Ti", "6b", 0, 0.5, 0.5], ["O", "12d", 0.25, 0, 0.5], ["O", "12e", 0.2607, 0, 0]], "relaxed_in": "r²SCAN", "starting_structure": "a calculated one from the Alexandria database"}, "values": {"unscreened_plasma_energy_of_free_electrons_eV": 2.59, "lowest_plasmon_eV": 1.19, "interband_onset_eV": null, "width_of_clear_window_above_plasmon_eV": 0.0, "reflectance_percent": {"450 nm": 15, "550 nm": 10, "633 nm": 8, "650 nm": 9}, "permittivity_at_633_nm": {"ε1": 2.2, "ε2": 1.6}, "dip_in_reflectance": {"wavelength_nm": 620, "reflectance_percent": 8}, "interband_ε2": {"0.5 eV": 15, "0.75 eV": 12, "1 eV": 2.3, "1.25 eV": 2.5, "1.5 eV": 4.0, "2 eV": 1.4, "3 eV": 1.8, "5 eV": 5.7}, "colour_CIELAB": {"L*": 37, "a*": 4, "b*": -14, "C*": 15}, "sunlight_absorbed_by_an_opaque_piece_percent": 74, "daylight_through_a_10_nm_film_percent": 86, "absorption_of_a_small_sphere_in_water_um2_per_um3": {"400 to 700 nm": 6.1, "700 to 1350 nm": 20}, "mean_interband_ε2_from_800_to_2500_nm": 6.5}, "ground_state": {"method": "r²SCAN", "program": "dft", "energy_above_hull_meV_per_atom": 66, "magnetic_order": "none"}, "notes_on_the_results": {"notes": ["With the transitions between bands, the lowest plasmon lies at 1.19 eV, where the mean ε₁ rises through zero and ε₂, with the free electrons' part, is 2.3. With such a loss a zero counts only if its width is under a fifth of its energy, and this one's width is 0.21 eV, which depends on the assumed damping.", "Up to 8 eV, the mean ε₂ of the transitions between bands has local peaks of 4.7 at 1.4 eV, 7.6 at 4.4 eV, 6.1 at 5.1 eV and 3.7 at 7.5 eV. It is already over 1 at 0.3 eV, the lowest energy that is looked at, so no onset is given. But it falls under 1 higher up. Counting only energies below 5 eV, it stays there longest from 2.36 eV, and that stretch ends at 2.88 eV. It is over 1 at the plasmon, so no clear window, in which it would stay under 1, opens there.", "Between 0.5 and 5 eV, a small sphere of it in water absorbs with its most prominent peak at 1.06 eV, where its cross-section for each volume is 44 μm² per μm³ and ε is −3.2 + 2.5i. The sphere's plasmon needs ε₁ near −3.5 and a small ε₂.", "The remaining notes are on the crystal's structure and ground state.", "The ground state's Fermi level lies about 1.0 eV below a gap of about 1.9 eV, with 3 holes between them for every 20 atoms.", "By the formula's charges, there are holes on its Ag or its anions, which r²SCAN may spread too far. So the real crystal may have moments or a gap, as most other salts with such holes do in our calculations."]}, "run_times": {"this_property": ["r²SCAN single point with independent-particle optics (20 atoms, 7×7×7 k-mesh, 202 bands, k·p interpolation between the k-points): 88 s on 4 vCPUs (Intel Xeon)."]}}